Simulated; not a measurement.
{"material": "amorphous W₅₀B₄₀Ti₁₀", "nominal_atomic_percent": {"B": 40.0, "Ti": 10.0, "W": 50.0}, "how_its_cells_were_made": "The learned potential PET-MAD-S 1.6 cooled 6 melts of about 100 atoms (starting temperature 4400 to 4500 K) at 120 K/ps, with its pressure corrected to DFT's, to 45% of their starting temperature, and then to 300 K in a few ps. VASP, in r²SCAN at one k-point, without spin, then relaxed each glass's atoms and volume at 0 K. So fast a quench leaves more disorder than a real glass has, and the composition may really crystallise or unmix.", "cell": "Number 2 of 6. One cell's values scatter about the glass's.", "atoms_in_the_cell": {"B": 40, "Ti": 10, "W": 50}, "structure": {"method": "A learned potential's quench, relaxed in r²SCAN by VASP.", "cubic_cell_side_angstrom": 10.698, "positions_angstrom": {"B": [[9.68, 0.38, 2.59], [10.42, 4.33, 4.92], [9.13, 4.35, 2.41], [5.22, 5.85, 3.27], [7.24, 2.08, 4.49], [4.54, 8.91, 7.61], [5.63, 1.58, 1.56], [0.2, 4.26, 1.99], [6.79, 5.92, 9.71], [5.87, 0.54, 9.18], [3.62, 2.67, 4.33], [2.57, 6.85, 4.7], [7.21, 9.24, 2.03], [4.37, 9.83, 3.43], [0.43, 10.06, 9.14], [2.46, 1.05, 9.95], [0.23, 9.03, 7.81], [3.7, 4.4, 7.17], [5.8, 7.74, 7.13], [9.43, 7.04, 3.22], [1.36, 7.45, 1.53], [4.3, 2.77, 7.81], [3.69, 4.08, 10.67], [9.86, 1.04, 6.08], [10.67, 0.46, 1.11], [9.05, 6.16, 9.78], [7.07, 0.72, 7.92], [10.22, 8.04, 4.36], [3.3, 1.35, 8.33], [7.11, 8.43, 6.23], [1.28, 7.23, 10.41], [6.24, 9.88, 3.47], [4.27, 7.11, 4.39], [0.98, 4.72, 8.1], [0.84, 1.46, 5.28], [5.99, 4.61, 4.08], [9.05, 3.07, 10.12], [3.05, 1.8, 2.99], [3.17, 9.31, 6.58], [9.23, 2.46, 8.57]], "Ti": [[7.01, 9.39, 8.6], [7.5, 5.99, 2.89], [7.47, 1.68, 10.08], [6.3, 6.44, 5.32], [1.47, 0.27, 7.35], [7.52, 7.61, 0.4], [5.5, 3.16, 5.79], [5.44, 4.4, 8.81], [7.51, 0.01, 5.58], [3.19, 6.26, 2.6]], "W": [[4.56, 2.07, 10.27], [9.24, 8.7, 6.57], [0.12, 1.54, 9.82], [1.89, 5.25, 0.82], [8.26, 4.47, 8.31], [3.66, 0.12, 1.62], [1.46, 9.79, 0.32], [9.5, 2.15, 4.19], [3.79, 4.86, 4.8], [1.24, 8.15, 5.89], [1.5, 5.27, 6.13], [0.74, 6.07, 3.57], [7.92, 8.47, 4.05], [3.76, 6.91, 6.72], [5.26, 5.59, 0.72], [8.77, 10.26, 0.46], [7.88, 4.63, 0.41], [7.89, 2.33, 6.79], [2.67, 2.51, 6.3], [2.83, 0.11, 4.89], [2.29, 3.17, 8.96], [1.16, 0.66, 2.84], [1.46, 3.29, 3.79], [10.28, 8.83, 2.15], [10.6, 6.61, 8.0], [9.69, 2.4, 1.46], [2.2, 8.36, 8.55], [5.2, 1.12, 3.91], [9.46, 6.28, 5.52], [1.95, 2.55, 0.99], [7.5, 0.72, 2.54], [2.8, 5.84, 9.04], [9.31, 0.18, 8.08], [9.97, 6.26, 1.21], [4.99, 0.69, 7.11], [7.01, 3.28, 2.49], [5.17, 7.43, 9.26], [10.52, 10.17, 4.65], [2.33, 8.72, 3.21], [0.02, 3.01, 6.87], [3.91, 10.14, 9.38], [7.72, 6.96, 7.99], [9.77, 8.35, 9.68], [8.03, 4.22, 4.95], [5.36, 8.01, 2.55], [10.66, 4.43, 9.9], [3.46, 7.95, 0.52], [5.17, 9.11, 5.37], [5.91, 10.08, 0.43], [4.26, 3.58, 2.29]]}}, "density": {"method": "The volume that VASP's r²SCAN gave after the learned potential's quench.", "known_error": "Against 31 measured amorphous metals it was 3% high on average, and its root-mean-square error in a change was 9%.", "g_per_cm3": 13.7}, "resistivity": {"method": "Calculated by the Kubo–Greenwood formula, in r²SCAN without spin, by our plane-wave PAW DFT code, at 500 eV on a shifted 3×3×3 mesh. The formula's delta function is broadened to a half-width of 0.1 eV at 1/e of its height. The conductivity is averaged over the axes. The structure is VASP's relaxed one, with no thermal motion, so the temperature enters only by the Fermi function. Spin–orbit coupling, localisation beyond the cell, and a real sample's impurities, voids and surfaces are left out.", "known_error": "It narrowly missed our bar on 93 measured amorphous metals with under 40% of Mn, Fe and Co. It was about 10% low on average, and the root-mean-square error of the logarithm was 26% (32% among films), against 53% for one constant. By a split made afterwards, the 71 that are based on transition metals give 21% against 28%, with 83% of clearly different pairs in the right order, where our bar is 85%. All ten that measure over 300 µΩ cm came out at 0.4 to 0.7 of that. Only one of the 93 held nitrogen, and none was a boride or phosphide of an early transition metal.", "at_300_k_microohm_cm": 179.0, "at_other_broadenings_microohm_cm": {"0.05 eV": 204.0, "0.2 eV": 174.0, "0.4 eV": 169.0}, "notes_on_the_results": {"cautions": ["Among the checked alloys that were calculated at 100 to 200 µΩ cm, one constant did as well as this method (22%), so a small difference from another such alloy may not be real."]}}, "density_of_states": {"method": "Our sums over the same levels, in r²SCAN without spin, by our plane-wave PAW DFT code, each broadened by exp(−x²/s²) with s = 0.15 eV, and counting both spins.", "known_error": "It wasn't checked against measurements. A measured Sommerfeld coefficient is larger than the bare one, by the electrons' coupling to vibrations and spins.", "at_the_fermi_level_per_ev_and_atom": 0.4}, "run_times": ["r²SCAN ground state and Kubo–Greenwood sums in our DFT code (100 atoms): 138 s on 16 vCPUs (AMD EPYC)."]}